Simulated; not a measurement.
{"material": "amorphous SiO₂/largely crystalline HfO₂ with an oxide layer of 75% Ta and 25% Ca", "family": "dipole layers between amorphous silica and largely crystalline hafnia", "design": {"dopant": "Ca", "codopant": "Ta", "share": 75}, "added_cations_1e14_per_cm2": {"Ca": 1.81, "Ta": 5.44}, "method": "Learned potentials made this structure. NEP89 quenched the two films, and PET-MAD relaxed them, and then, with every mass set to 25 u, melted the middle of the stack at 5000 K, held it at 3200 K for 4.5 ps, cooled it to 1400 K in 9 ps and then to 100 K, and relaxed it. r²SCAN at 500 eV (PAW, Γ point, dipole correction) then relaxed it for up to 12 steps, towards 0.12 eV/Å. Atoms tagged 0 stayed where the potentials put them, and those tagged 2 moved as one body. The undoped stacks' and crystalline oxides' values were calculated beforehand in the DFT code, with the same PAW files. A threshold shift is the vacuum step of a blank, which is the same stack with a layer of HfO₂, less this stack's.", "check_against_measurements": "This method missed its check: for six elements, differences between mean shifts were 0.32 V off, where 0.25 was allowed and predicting no change gives 0.44. That supports a large change's direction, and not its size. The other quantities are unchecked. No measured shift was compared for Ca.", "limits": "There is no silicon channel, gate metal or fixed charge, and the layer was put at the interface by hand. The potentials have no explicit long-range electrostatics. PET-MAD's energies favour large dipoles more than r²SCAN's do, so it probably exaggerates differences between layers. The slab's free faces can set its gap. The melt's height is fixed by an assumed volume for each oxide, which the added thickness mostly repeats.", "note": "This is one small glass. Its step scatters from glass to glass by 0.6 to 1.2 V, depending on the layer, so only the mean of many is a prediction. A state's shares are as the DFT code divides it among the atoms, and another division would give other shares.", "zero_of_the_shifts": "The blank only adds HfO₂ to HfO₂, which should shift nothing, yet its vacuum step lies 0.26 ± 0.05 V from that of the stack with no layer, for an unknown cause. So the zero of these shifts is unsure by about that much, and those from the blank were mostly more negative than the measured ones.", "threshold_shift_of_all_cells_V": {"mean": -0.268, "standard_error": 0.07, "cells": 128, "mean_from_the_stack_with_no_layer": -0.003}, "r2SCAN": {"vacuum_step_hafnia_less_silica_eV": -1.63, "slab_gap_eV": 3.523, "highest_filled_state_shares": {"Si": 0.04, "O": 0.94, "Hf": 0.0, "Ta": 0.01, "Ca": 0.01}, "lowest_empty_state_shares": {"Si": 0.0, "O": 0.35, "Hf": 0.12, "Ta": 0.53, "Ca": 0.0}, "threshold_shift_V": -0.235, "largest_force_left_eV_per_angstrom": 0.103, "dopants": {"Ca": {"effective_coordination_number": 4.68, "oxygen_bond_angstrom": 2.372, "share_of_its_oxygens_on_Si": 0.36, "share_of_its_oxygens_on_Hf": 0.64}, "Ta": {"effective_coordination_number": 4.95, "oxygen_bond_angstrom": 1.932, "share_of_its_oxygens_on_Si": 0.32, "share_of_its_oxygens_on_Hf": 0.54}}, "Si_O_Si_bridges": 42, "oxygens_on_one_Si": 12, "O_O_bonds": 0}, "structure_from_the_learned_potentials": {"cell_angstrom": [10.5, 10.5, 30.0], "elements": "Si O O O O Si O Si O O O O O O O O Si O O O O Si Si O Si Si Si Si O O O O O O O O O Si O O O Si Si O O O Si O Si Si Si Si O O Si O O O O O O O Si Si O O Si Si O Si O O O O O O O Hf O O O O O O Hf Hf Hf Hf Hf Hf Hf O O Hf Hf Hf Hf Hf Hf Hf Hf Hf Hf O O O O O Hf O O O Hf O O Hf O O O O O O O O O O O O O Hf O O Hf O O O O O Hf O O O O O Ta O O Ta O O O O Ca O Ta O Ta O O Ca O O O O O Ta Ta O O", "tags": "0000011001100101111111111000100010000001101111100111010010010100111111102211121211121211122221211111122122122111212211122212221222112222111221121111111111111111111111111", "positions_angstrom": [[9.438, 1.567, 7.628], [3.667, 6.087, 7.787], [10.252, 8.343, 6.008], [7.912, 2.169, 7.781], [0.241, 3.894, 8.909], [2.767, 7.729, 13.631], [4.41, 2.298, 14.984], [0.986, 3.529, 7.536], [6.335, 0.138, 7.542], [6.136, 5.772, 12.132], [5.052, 10.437, 10.992], [3.45, 8.221, 9.311], [4.907, 9.695, 5.651], [4.523, 2.366, 11.549], [9.073, 8.654, 8.507], [2.686, 3.981, 12.298], [1.525, 5.11, 12.299], [9.186, 1.302, 13.769], [1.004, 5.47, 10.804], [4.977, 10.499, 13.552], [3.147, 8.95, 12.583], [6.129, 6.974, 11.039], [9.334, 1.148, 15.409], [1.773, 8.172, 14.8], [10.196, 4.96, 9.984], [6.342, 1.71, 7.898], [2.511, 9.424, 8.721], [1.383, 8.343, 6.211], [8.784, 8.984, 17.157], [2.467, 2.821, 7.658], [5.47, 8.047, 7.591], [5.261, 2.635, 7.082], [8.181, 3.87, 13.589], [9.355, 0.16, 6.847], [1.267, 4.969, 6.862], [10.402, 2.577, 6.772], [9.43, 6.233, 9.248], [3.481, 10.419, 6.062], [10.253, 1.352, 9.022], [1.635, 10.195, 9.85], [5.293, 6.464, 9.775], [2.72, 5.62, 6.541], [3.84, 0.94, 14.286], [9.245, 4.184, 11.058], [5.963, 1.868, 9.456], [5.488, 8.146, 11.99], [2.924, 2.427, 11.925], [7.583, 8.795, 6.262], [6.082, 9.27, 6.727], [5.75, 1.437, 10.986], [4.649, 9.517, 12.266], [9.028, 7.698, 9.821], [2.229, 6.995, 5.777], [7.214, 1.526, 11.756], [9.071, 9.065, 6.918], [2.196, 9.582, 5.492], [9.951, 0.741, 11.409], [1.453, 8.596, 7.817], [3.56, 4.339, 5.874], [7.516, 7.565, 10.488], [3.37, 10.364, 7.703], [9.819, 8.226, 11.128], [4.518, 7.212, 8.6], [3.714, 2.834, 6.561], [8.057, 9.769, 12.515], [0.288, 4.538, 13.198], [8.597, 0.781, 12.345], [9.199, 4.596, 12.67], [1.758, 2.009, 10.854], [0.638, 0.933, 10.311], [2.736, 1.411, 13.195], [3.457, 1.497, 5.631], [0.317, 9.79, 22.481], [3.821, 2.016, 22.69], [2.196, 5.972, 20.718], [9.016, 0.712, 20.733], [5.602, 3.311, 17.152], [7.32, 0.544, 24.07], [10.445, 10.495, 15.809], [7.316, 9.789, 22.483], [2.112, 2.422, 17.03], [5.601, 3.436, 20.696], [2.095, 3.401, 20.756], [5.568, 6.95, 24.501], [7.469, 4.814, 20.347], [3.819, 0.542, 24.069], [9.136, 2.097, 19.253], [7.279, 10.084, 20.423], [2.142, 7.33, 19.051], [2.068, 8.381, 22.966], [9.069, 3.134, 22.986], [9.066, 4.508, 24.455], [2.069, 1.694, 24.505], [8.951, 7.6, 18.649], [5.568, 8.38, 22.966], [0.278, 9.946, 20.377], [1.907, 2.017, 19.074], [5.782, 2.25, 18.861], [6.986, 9.958, 17.058], [3.818, 4.673, 20.369], [3.704, 10.076, 20.405], [7.317, 5.8, 24.08], [3.818, 5.801, 24.08], [5.57, 8.609, 20.892], [9.067, 6.949, 24.501], [5.567, 9.755, 24.433], [7.513, 0.836, 18.661], [2.066, 4.508, 24.454], [5.569, 3.132, 22.986], [3.767, 3.167, 18.821], [5.639, 5.968, 20.792], [2.004, 0.704, 20.732], [0.318, 5.8, 24.079], [2.13, 8.647, 20.766], [3.816, 4.54, 22.5], [0.319, 0.544, 24.069], [5.456, 0.677, 20.322], [7.118, 6.295, 18.77], [9.905, 8.384, 14.298], [0.317, 4.542, 22.499], [5.568, 4.508, 24.454], [7.318, 4.542, 22.5], [10.161, 7.022, 16.823], [0.318, 2.018, 22.69], [9.071, 9.753, 24.434], [2.067, 6.95, 24.499], [0.211, 0.79, 18.845], [3.818, 7.264, 22.684], [0.317, 7.263, 22.682], [9.068, 8.379, 22.966], [9.23, 5.911, 20.06], [9.1, 3.44, 20.872], [2.07, 3.132, 22.986], [9.069, 1.692, 24.508], [7.318, 7.263, 22.683], [7.32, 2.018, 22.691], [3.065, 0.358, 18.561], [0.249, 3.338, 18.869], [0.477, 4.843, 20.286], [5.571, 1.693, 24.508], [2.069, 9.755, 24.434], [4.042, 6.149, 18.864], [8.892, 8.673, 20.659], [3.813, 9.789, 22.481], [3.744, 3.275, 16.57], [5.249, 0.626, 17.482], [5.358, 8.785, 16.574], [5.872, 6.453, 13.913], [2.948, 4.793, 16.104], [6.965, 8.742, 18.864], [1.111, 5.714, 18.527], [4.062, 8.605, 18.915], [7.054, 3.119, 15.26], [9.516, 2.548, 16.201], [8.84, 8.06, 12.877], [4.189, 7.236, 14.265], [5.566, 7.265, 19.411], [8.934, 6.205, 12.614], [2.104, 8.61, 17.227], [0.619, 4.308, 16.648], [2.145, 6.478, 12.849], [7.274, 7.666, 14.065], [0.299, 8.348, 19.093], [3.232, 0.03, 15.492], [7.76, 0.705, 15.75], [3.799, 9.73, 17.105], [0.33, 8.596, 16.023], [6.025, 5.127, 15.076], [7.52, 3.39, 18.919]]}, "structure_after_r2SCAN": {"cell_angstrom": [10.5, 10.5, 30.0], "elements": "Si O O O O Si O Si O O O O O O O O Si O O O O Si Si O Si Si Si Si O O O O O O O O O Si O O O Si Si O O O Si O Si Si Si Si O O Si O O O O O O O Si Si O O Si Si O Si O O O O O O O Hf O O O O O O Hf Hf Hf Hf Hf Hf Hf O O Hf Hf Hf Hf Hf Hf Hf Hf Hf Hf O O O O O Hf O O O Hf O O Hf O O O O O O O O O O O O O Hf O O Hf O O O O O Hf O O O O O Ta O O Ta O O O O Ca O Ta O Ta O O Ca O O O O O Ta Ta O O", "tags": "0000011001100101111111111000100010000001101111100111010010010100111111102211121211121211122221211111122122122111212211122212221222112222111221121111111111111111111111111", "positions_angstrom": [[9.438, 1.567, 7.628], [3.667, 6.087, 7.787], [10.252, 8.343, 6.008], [7.912, 2.169, 7.781], [0.241, 3.894, 8.909], [2.873, 7.798, 13.45], [4.562, 2.323, 14.75], [0.986, 3.529, 7.536], [6.335, 0.138, 7.542], [6.184, 5.771, 12.119], [5.232, 10.44, 10.884], [3.45, 8.221, 9.311], [4.907, 9.695, 5.651], [4.596, 2.353, 11.517], [9.073, 8.654, 8.507], [2.782, 4.007, 12.185], [1.663, 5.173, 12.184], [9.354, 1.495, 13.722], [1.068, 5.511, 10.719], [5.098, 10.558, 13.412], [3.26, 9.026, 12.422], [6.178, 6.96, 11.013], [9.49, 1.098, 15.325], [1.814, 8.226, 14.546], [10.23, 4.979, 9.97], [6.342, 1.71, 7.898], [2.511, 9.424, 8.721], [1.383, 8.343, 6.211], [9.091, 8.958, 16.923], [2.467, 2.821, 7.658], [5.47, 8.047, 7.591], [5.261, 2.635, 7.082], [8.409, 4.012, 13.696], [9.355, 0.16, 6.847], [1.267, 4.969, 6.862], [10.402, 2.577, 6.772], [9.43, 6.233, 9.248], [3.481, 10.419, 6.062], [10.253, 1.352, 9.022], [1.661, 10.207, 9.849], [5.314, 6.467, 9.766], [2.72, 5.62, 6.541], [3.925, 0.963, 14.127], [9.359, 4.188, 11.102], [6.025, 1.934, 9.451], [5.599, 8.159, 11.969], [2.987, 2.449, 11.827], [7.583, 8.795, 6.262], [6.082, 9.27, 6.727], [5.854, 1.468, 10.964], [4.778, 9.549, 12.155], [9.06, 7.708, 9.811], [2.229, 6.995, 5.777], [7.299, 1.615, 11.774], [9.071, 9.065, 6.918], [2.196, 9.582, 5.492], [10.046, 0.792, 11.409], [1.453, 8.596, 7.817], [3.56, 4.339, 5.874], [7.557, 7.57, 10.483], [3.37, 10.364, 7.703], [9.85, 8.301, 11.083], [4.518, 7.212, 8.6], [3.714, 2.834, 6.561], [8.154, 9.882, 12.565], [0.461, 4.684, 13.179], [8.711, 0.877, 12.341], [9.361, 4.695, 12.682], [1.828, 2.057, 10.748], [0.692, 0.964, 10.276], [2.774, 1.427, 13.086], [3.457, 1.497, 5.631], [0.613, 9.692, 22.152], [4.118, 1.918, 22.36], [2.479, 5.877, 20.425], [9.314, 0.625, 20.288], [5.857, 3.2, 16.868], [7.616, 0.446, 23.74], [10.663, 10.493, 15.593], [7.612, 9.692, 22.153], [2.389, 2.417, 16.719], [5.882, 3.322, 20.378], [2.386, 3.305, 20.455], [5.864, 6.852, 24.171], [7.768, 4.684, 20.026], [4.116, 0.444, 23.739], [9.44, 2.016, 18.703], [7.598, 10.003, 20.09], [2.415, 7.251, 18.769], [2.364, 8.283, 22.636], [9.365, 3.036, 22.656], [9.363, 4.41, 24.125], [2.366, 1.596, 24.176], [9.219, 7.476, 18.381], [5.865, 8.282, 22.636], [0.554, 9.896, 20.048], [2.199, 1.943, 18.776], [6.069, 2.138, 18.551], [7.201, 9.811, 16.762], [4.097, 4.6, 20.067], [3.992, 9.986, 20.097], [7.614, 5.702, 23.75], [4.114, 5.703, 23.75], [5.863, 8.484, 20.569], [9.364, 6.851, 24.171], [5.863, 9.657, 24.103], [7.751, 0.728, 18.31], [2.362, 4.41, 24.125], [5.866, 3.034, 22.657], [4.029, 3.136, 18.511], [5.914, 5.852, 20.48], [2.293, 0.621, 20.431], [0.614, 5.702, 23.749], [2.421, 8.554, 20.452], [4.112, 4.442, 22.171], [0.615, 0.446, 23.739], [5.748, 0.554, 20.002], [7.399, 6.177, 18.461], [9.95, 8.38, 14.233], [0.613, 4.444, 22.169], [5.864, 4.411, 24.124], [7.615, 4.444, 22.17], [10.341, 6.92, 16.601], [0.615, 1.921, 22.36], [9.367, 9.655, 24.104], [2.363, 6.852, 24.169], [0.561, 0.703, 18.49], [4.115, 7.166, 22.354], [0.614, 7.165, 22.352], [9.365, 8.281, 22.636], [9.508, 5.827, 19.757], [9.405, 3.35, 20.508], [2.366, 3.035, 22.656], [9.366, 1.594, 24.178], [7.614, 7.165, 22.353], [7.616, 1.92, 22.361], [3.372, 0.299, 18.272], [0.574, 3.277, 18.548], [0.742, 4.734, 19.993], [5.867, 1.595, 24.178], [2.366, 9.657, 24.104], [4.316, 6.056, 18.551], [9.177, 8.574, 20.362], [4.11, 9.691, 22.151], [3.968, 3.357, 16.347], [5.515, 0.494, 17.153], [5.575, 8.643, 16.279], [5.908, 6.483, 13.884], [3.116, 4.862, 15.9], [7.25, 8.623, 18.553], [1.358, 5.66, 18.256], [4.336, 8.512, 18.616], [6.998, 2.972, 14.892], [9.622, 2.312, 16.409], [8.87, 8.117, 12.836], [4.249, 7.33, 14.188], [5.848, 7.153, 19.103], [9.035, 6.271, 12.524], [2.344, 8.527, 16.963], [0.857, 4.393, 16.392], [2.368, 6.53, 12.627], [7.349, 7.663, 14.057], [0.572, 8.289, 18.781], [3.358, 0.007, 15.297], [7.925, 0.594, 15.476], [4.042, 9.636, 16.828], [0.484, 8.588, 15.9], [5.962, 5.065, 14.948], [7.78, 3.291, 18.595]]}, "run_times": ["melt and quench of 2 cells with the learned potential PET-MAD, 64 runs (169 atoms): 2,121 to 4,996 s each on 4 vCPUs (AMD EPYC, Intel Xeon).", "r²SCAN relaxation, 128 runs (169 atoms): 104 to 1,045 s each on 16 vCPUs (AMD EPYC, Intel Xeon).", "HSE06 single point, 4 runs (169 atoms): 406 to 755 s each on 16 vCPUs (AMD EPYC)."]}